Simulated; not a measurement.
{"formula": "Mo2(PO4)3", "space_group": "P-1", "property": "electric field gradients and quadrupole couplings", "method": {"name": "r²SCAN+U (U = 2.7 eV on Mo)", "program": "dft", "known_error": "In our tests on 74 crystals, none a known magnet or with a U, 83 quadrupole couplings lay typically 10% from the measured ones, but small ones can be far off, and in four salts with nearly degenerate d orbitals Fe's Mössbauer splittings were mostly 1.6 to 3 times too large."}, "notes": ["The gradients are for atoms at rest. Vzz is the tensor's principal value of largest size. A coupling is the size of eQVzz/h, for the isotope's tabulated quadrupole moment Q (Stone, IAEA, INDC(NDS)-0833, 2021). A site's number counts its element's sites in the structure's order.", "The gradients are those of the magnetic state, whose order, uneven filling of the orbitals or slight distortion can give a site a gradient or an asymmetry that the structure's symmetry forbids. Where it makes a site's atoms differ, the largest is given. An NQR line leaves out the hyperfine field of that order, which would split it.", "The remaining notes are on the crystal's structure and ground state.", "The gap in r²SCAN+U may be too narrow, but a U on Mo or W can also open a gap in a crystal that is really a metal.", "r²SCAN+U can choose the wrong magnetic order, or give one to a crystal that really has none."], "caution": "The crystal's structure or ground state is in some doubt; see the notes after the results.", "structure": {"cell": {"a": 8.53, "b": 8.566, "c": 8.849, "alpha": 61.55, "beta": 61.86, "gamma": 60.67}, "sites": [["Mo", "2i", 0.1365, 0.1418, 0.0763], ["Mo", "2i", 0.361, 0.3588, 0.431], ["P", "2i", 0.0346, 0.7492, 0.2507], ["P", "2i", 0.2453, 0.539, 0.7455], ["P", "2i", 0.471, 0.0255, 0.2499], ["O", "2i", 0.0001, 0.1905, 0.9314], ["O", "2i", 0.0813, 0.9071, 0.2379], ["O", "2i", 0.0972, 0.7311, 0.7657], ["O", "2i", 0.1511, 0.2546, 0.5982], ["O", "2i", 0.1893, 0.3806, 0.9137], ["O", "2i", 0.1935, 0.5623, 0.2667], ["O", "2i", 0.248, 0.5297, 0.5759], ["O", "2i", 0.2847, 0.0965, 0.2055], ["O", "2i", 0.3671, 0.9913, 0.925], ["O", "2i", 0.4368, 0.5284, 0.7296], ["O", "2i", 0.462, 0.1771, 0.2999], ["O", "2i", 0.476, 0.8401, 0.401]], "relaxed_in": "r²SCAN+U (U = 2.7 eV on Mo)", "starting_structure": "a calculated one from the Alexandria database"}, "values": {"sites": {"Mo1": {"Vzz_1e21_V_per_m2": 8.26, "asymmetry": 0.33, "isotope": "95Mo", "quadrupole_coupling_size_MHz": 4.39, "highest_NQR_line_MHz": 1.29}, "Mo2": {"Vzz_1e21_V_per_m2": -12.9, "asymmetry": 0.08, "isotope": "95Mo", "quadrupole_coupling_size_MHz": 6.87, "highest_NQR_line_MHz": 2.06}, "P1": {"Vzz_1e21_V_per_m2": 3.47, "asymmetry": 0.53}, "P2": {"Vzz_1e21_V_per_m2": 1.12, "asymmetry": 0.11}, "P3": {"Vzz_1e21_V_per_m2": 3.2, "asymmetry": 0.36}, "O1": {"Vzz_1e21_V_per_m2": 9.38, "asymmetry": 0.07, "Vzz_axis": "towards a neighbouring P", "isotope": "17O", "quadrupole_coupling_size_MHz": 5.81, "highest_NQR_line_MHz": 1.74}, "O2": {"Vzz_1e21_V_per_m2": 10.5, "asymmetry": 0.45, "Vzz_axis": "towards a neighbouring P", "isotope": "17O", "quadrupole_coupling_size_MHz": 6.5, "highest_NQR_line_MHz": 1.88}, "O3": {"Vzz_1e21_V_per_m2": 10.1, "asymmetry": 0.18, "Vzz_axis": "towards a neighbouring P", "isotope": "17O", "quadrupole_coupling_size_MHz": 6.28, "highest_NQR_line_MHz": 1.87}, "O4": {"Vzz_1e21_V_per_m2": 10.5, "asymmetry": 0.22, "Vzz_axis": "towards a neighbouring P", "isotope": "17O", "quadrupole_coupling_size_MHz": 6.49, "highest_NQR_line_MHz": 1.93}, "O5": {"Vzz_1e21_V_per_m2": 11.1, "asymmetry": 0.13, "Vzz_axis": "towards a neighbouring P", "isotope": "17O", "quadrupole_coupling_size_MHz": 6.85, "highest_NQR_line_MHz": 2.05}, "O6": {"Vzz_1e21_V_per_m2": 10.2, "asymmetry": 0.25, "Vzz_axis": "towards a neighbouring P", "isotope": "17O", "quadrupole_coupling_size_MHz": 6.31, "highest_NQR_line_MHz": 1.87}, "O7": {"Vzz_1e21_V_per_m2": 10.0, "asymmetry": 0.08, "Vzz_axis": "towards a neighbouring P", "isotope": "17O", "quadrupole_coupling_size_MHz": 6.2, "highest_NQR_line_MHz": 1.86}, "O8": {"Vzz_1e21_V_per_m2": 9.14, "asymmetry": 0.07, "Vzz_axis": "towards a neighbouring P", "isotope": "17O", "quadrupole_coupling_size_MHz": 5.66, "highest_NQR_line_MHz": 1.7}, "O9": {"Vzz_1e21_V_per_m2": 10.6, "asymmetry": 0.16, "Vzz_axis": "towards a neighbouring P", "isotope": "17O", "quadrupole_coupling_size_MHz": 6.59, "highest_NQR_line_MHz": 1.97}, "O10": {"Vzz_1e21_V_per_m2": 9.89, "asymmetry": 0.18, "Vzz_axis": "towards a neighbouring P", "isotope": "17O", "quadrupole_coupling_size_MHz": 6.12, "highest_NQR_line_MHz": 1.82}, "O11": {"Vzz_1e21_V_per_m2": 10.6, "asymmetry": 0.31, "Vzz_axis": "towards a neighbouring P", "isotope": "17O", "quadrupole_coupling_size_MHz": 6.54, "highest_NQR_line_MHz": 1.93}, "O12": {"Vzz_1e21_V_per_m2": 10.1, "asymmetry": 0.27, "Vzz_axis": "towards a neighbouring P", "isotope": "17O", "quadrupole_coupling_size_MHz": 6.23, "highest_NQR_line_MHz": 1.84}}}, "ground_state": {"method": "r²SCAN+U", "program": "dft", "energy_above_hull_meV_per_atom": 14, "magnetic_order": "antiferromagnetic"}, "notes_on_the_results": {"notes": ["By Löwdin's projections, O11's p orbital along the axis of Vzz holds 1.54 electrons, and the two across it 1.77 each on average; O5's p orbital along the axis of Vzz holds 1.53 electrons, and the two across it 1.78 each on average; O9's p orbital along the axis of Vzz holds 1.53 electrons, and the two across it 1.78 each on average. These counts move charge from anions to cations, so they compare only between sites with like neighbours, and to about 0.03 electron. In our tests such counts followed large changes of a gradient, but not always those of about 10%.", "The remaining notes are on the crystal's structure and ground state.", "Another structure of this formula, one from the Materials Project in space group P2_1/c, lies 14 meV per atom below the crystal.", "The electrons with a U may settle in several states, and this is the lowest that a search found in this cell."]}, "run_times": {"this_property": ["r²SCAN+U single point with electric field gradients (34 atoms, 120 k-points, spin-polarised): 3.2 min on 16 vCPUs (AMD EPYC).", "r²SCAN+U single point (34 atoms, 120 k-points, spin-polarised): 4.3 min on 16 vCPUs (AMD EPYC).", "Together these used 2.0 vCPU-hours."]}}